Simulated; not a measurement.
{"formula": "CuC4ONH7Cl", "space_group": "C2/m", "property": "Seebeck coefficient against doping and temperature", "of": {"carriers": "holes"}, "method": {"name": "Boltzmann equation at a constant relaxation time, on r²SCAN's bands with spin–orbit coupling and without rVV10", "program": "The DFT code and BoltzTraP2 26.3.1", "known_error": "In our only tests with gaps over 1 eV in r²SCAN, on three oxides and TiCoSb, whose gaps reach 2.2 eV, it fell short of all 14 measured coefficients, typically by a third."}, "notes": ["BoltzTraP2 interpolated the bands from 141 k-points that symmetry leaves distinct, and misses further points near the edges by about 1 meV.", "Each mass is that of one parabolic band with as many holes and the same conductivity or Seebeck coefficient.", "While one sign of carrier conducts, the coefficient depends on how the relaxation time changes with energy, and not on its length. The second set of values has scattering in proportion to the density of states, which in doped crystals missed measurements by more, nearly always falling short, and sometimes had the wrong sign.", "The highest power factor is sought among the dopings of 10¹⁷ to 10²¹ per cm³ that give the coefficient the carriers' own sign, and leave the Fermi level within 0.5 eV of the gap.", "Doping only moves the Fermi level in the static crystal's bands, which is crude at 10²¹ per cm³. Phonon drag and polarons are left out, and whether the crystal can be so doped or so heated isn't calculated.", "The remaining notes are on the crystal's structure and ground state.", "r²SCAN binds monovalent Cu in halides too weakly against divalent Cu and the metal, by 0.3 to 0.5 eV for each Cu atom in our tests against measurement. So it makes the real CuCl, CuBr and CuI unstable, and halides with less Cu too stable.", "r²SCAN+rVV10 puts Cu's and Ag's filled d levels too high, so such a compound's gap is typically 0.6 to 1.1 eV too narrow, and can close."], "caution": "Some of these results are doubtful; see the notes after them.", "structure": {"cell": {"a": 11.494, "b": 8.53, "c": 8.085, "beta": 130.55}, "sites": [["N", "4i", 0.0831, 0, 0.7338], ["H", "4i", 0.3261, 0, 0.9474], ["H", "8j", 0.0718, 0.2435, 0.6993], ["H", "8j", 0.1738, 0.1485, 0.6328], ["H", "8j", 0.2432, 0.104, 0.0403], ["Cu", "4i", 0.0883, 0, 0.2454], ["C", "4i", 0.2342, 0, 0.9545], ["C", "4i", 0.2898, 0, 0.4607], ["C", "8j", 0.0719, 0.1414, 0.6182], ["O", "4i", 0.4201, 0, 0.5943], ["Cl", "4g", 0, 0.2106, 0]], "relaxed_in": "r²SCAN+rVV10", "starting_structure": "a measured one from the Crystallography Open Database"}, "values": {"net_doping_per_cm3": [1e+18, 1e+19, 1e+20, 1e+21], "seebeck_coefficient_microvolt_per_K": {"300 K": [763, 564, 365, 160], "600 K": [774, 576, 377, 168], "900 K": [785, 586, 387, 182]}, "seebeck_coefficient_with_scattering_by_density_of_states_microvolt_per_K": {"300 K": [779, 580, 382, 179], "600 K": [786, 587, 388, 179], "900 K": [791, 592, 393, 186]}, "seebeck_coefficient_by_axis_microvolt_per_K": {"best conducting": {"300 K": [767, 568, 369, 162], "600 K": [775, 577, 377, 168], "900 K": [782, 584, 385, 178]}, "second": {"300 K": [702, 504, 304, 101], "600 K": [761, 563, 365, 170], "900 K": [834, 636, 438, 252]}, "third": {"300 K": [711, 513, 313, 106], "600 K": [764, 566, 367, 171], "900 K": [832, 634, 436, 248]}}, "conductivity_over_relaxation_time_1e18_per_ohm_m_s": {"300 K": [0.0036, 0.036, 0.36, 3.5], "600 K": [0.0028, 0.028, 0.28, 2.6], "900 K": [0.0022, 0.022, 0.22, 2.0]}, "conductivity_over_relaxation_time_by_axis_1e18_per_ohm_m_s": {"best conducting": {"300 K": [0.01, 0.1, 1.0, 9.9], "600 K": [0.008, 0.08, 0.8, 7.4], "900 K": [0.0062, 0.062, 0.61, 5.6]}, "second": {"300 K": [0.00039, 0.0039, 0.038, 0.27], "600 K": [0.00022, 0.0021, 0.021, 0.18], "900 K": [0.00018, 0.0018, 0.018, 0.17]}, "third": {"300 K": [0.00034, 0.0034, 0.033, 0.25], "600 K": [0.0002, 0.0019, 0.019, 0.16], "900 K": [0.00016, 0.0016, 0.016, 0.15]}}, "fermi_level_below_the_valence_band_top_eV": {"300 K": [-0.18, -0.12, -0.06, 0.01], "600 K": [-0.4, -0.28, -0.16, -0.03], "900 K": [-0.62, -0.44, -0.26, -0.07]}, "conductivity_mass_in_electron_masses": {"300 K": [7.7, 7.7, 7.8, 8.1], "600 K": [10, 10, 10, 11], "900 K": [13, 13, 13, 14]}, "seebeck_mass_in_electron_masses": {"300 K": [8.0, 8.0, 7.9, 6.7], "600 K": [4.4, 4.4, 4.3, 3.6], "900 K": [3.2, 3.2, 3.1, 2.7]}, "highest_power_factor_over_relaxation_time_1e10_W_per_m_K2_s": {"300 K": 9.2, "600 K": 7.7, "900 K": 6.6}, "doping_at_that_power_factor_per_cm3": {"300 K": 7e+20, "600 K": 7e+20, "900 K": 8e+20}, "seebeck_coefficient_at_that_power_factor_microvolt_per_K": {"300 K": 192, "600 K": 202, "900 K": 203}, "gap_of_these_bands_eV": 2.93}, "ground_state": {"method": "r²SCAN+rVV10", "program": "dft", "energy_above_hull_meV_per_atom": 221, "magnetic_order": "none"}, "notes_on_the_results": {"notes": ["The holes are so heavy that they may hop rather than move in bands, which the calculation assumes.", "The bands have a gap of 2.93 eV, against a gap of 2.94 eV without spin–orbit coupling.", "Within 0.3 eV of their top, the valence bands have maxima at Γ (one valley) and at the zone-boundary point k = (1, 0, −0.5) (one valley, 0.24 eV lower). Here k is in the reciprocal axes of the conventional cell. Valleys with a barrier of under 15 meV between them count as one.", "The values without an axis are for grains of all orientations side by side. In so low a symmetry the axes are the conductivity's principal ones, which are found anew at each doping and temperature. It can conduct under 5% as well along the second and along the third as it does at best, so the coefficient there is of little use.", "The remaining notes are on the crystal's structure and ground state.", "Its volume ends 5% smaller than in the measured structure from which it began. The calculation leaves out thermal and zero-point expansion."]}, "run_times": {"this_property": ["r²SCAN single point (30 atoms, 32 k-points): 13 s on 4 vCPUs (AMD EPYC).", "r²SCAN single point (30 atoms, 144 k-points): 13 s on 16 vCPUs (AMD EPYC).", "r²SCAN single point with band energies, 2 runs (30 atoms, 32 k-points): 8 s (bands at 19 k-points) and 12 s (bands at 76 k-points) on 16 vCPUs (AMD EPYC).", "r²SCAN+SOC single point with band energies, 2 runs (30 atoms, 32 k-points): 28 s (bands at 44 k-points) and 57 s (bands at 137 k-points) on 16 vCPUs (AMD EPYC).", "BoltzTraP2, band interpolation and Boltzmann transport (30 atoms, 11 bands, 141 irreducible k-points): 4 s on 4 vCPUs (Intel Xeon).", "BoltzTraP2, band interpolation and search for valleys (30 atoms, 11 bands, 141 irreducible k-points): 2 s on 4 vCPUs (Intel Xeon).", "Together these used 33 vCPU-minutes."]}}